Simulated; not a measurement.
{"fragment": "SiI3N(C(CH3)(NCH3))(CH3)", "formula": "SiC4H9N2I3", "face": "NiSi₂(111)", "about": "Part of a network of reactions for the thermal atomic layer deposition of NiSi2 on itself. The slab was cut from the crystal at rev-vdW-DF2's lattice (a = 5.437 Å), and is 10.9 Å thick, with its lowest 50% of atoms held and Si outermost. In rev-vdW-DF2 it had the lowest surface energy of 18 endings of 9 low-index faces that aren't polar, each in its smallest cell, at chemical potentials midway between those of the film's equilibria with its two neighbouring solids. In rev-vdW-DF2's tests of this slab with Cl, CO and an adatom, a finer k-mesh than the energies' moved an energy of adsorption by up to 0.02 eV (2.5%), a wider cell (where the site was the same) by 0.009 eV (1.1%), and more held layers by 0.01 eV (1.2%), where the percentages are of those energies' mean size.", "method": "Plane-wave PAW DFT. rev-vdW-DF2 made the structures and vibrations, from starts that learned potentials proposed, and r²SCAN+rVV10, optB88-vdW and RPBE are single points on those structures. optB88-vdW is close kin to rev-vdW-DF2, so their agreement shows little, and RPBE has no dispersion, so it binds large fragments too weakly. A star marks what is adsorbed. Each fragment is alone in its cell on a clean face, where a film that grows is crowded and rough. Energies are electronic, with no zero-point energy unless they say so. The slab is Ni48Si96, with its lowest 72 atoms held, in a cell of 1.54 nm² by 30 Å, with a dipole correction. Its k-mesh is 2×2 shifted for structures and 2×2 shifted for energies, which are extrapolated from a Gaussian smearing of 0.2 eV. Each energy had a search for lower electronic states. rev-vdW-DF2's also tested for a magnet, and the other methods have spin only where it found one. Free molecules and solids were relaxed in rev-vdW-DF2 too, in cells and meshes of their own, and each method has one cutoff for them and the slab. Atoms count as bonded within 1.22 times the sum of their covalent radii plus 0.1 Å, and hollows of different stacking aren't told apart. Wavenumbers are with the slab held still, so by the reduced mass the stretch of a bond to one of its atoms is too low, by up to about half where that atom is much the lighter.", "search": "The learned potential PET-MAD relaxed 112 starts, which were made by bringing the free molecule down onto the face, so a form that lies behind a barrier isn't among them. It then tried 96 changes to the lowest. Another learned potential relaxed 144 more starts. DFT relaxed 4 of the proposed structures.", "known_errors": ["Against 9 binding energies of H, O and small molecules on Ru, Rh and Ir, derived from measurements, the mean absolute error was 0.33 eV (29% of the mean size) in rev-vdW-DF2, 0.49 (43%) in r²SCAN+rVV10, 0.33 (29%) in optB88-vdW and 0.29 (25%) in RPBE. In rev-vdW-DF2, all of them were too strong. RPBE's error is mostly that of NH₃ and two alkanes, which it binds too weakly or not at all. In rev-vdW-DF2, 7 differences between them of over 0.2 eV (0.61 on average) were 25% off, and 100% had the right sign. So rev-vdW-DF2 missed our pass mark (0.2 eV and 25%, with differences under 50% off and 85% right in sign). Trends between faces are barely tested. No measured case had a halogen, a precursor or a large ligand, or was on Mo or a compound.", "A random 75 early fragments were searched again, about three times as hard and from another seed. In rev-vdW-DF2 that found a state over 0.1 eV lower (3% of a mean formation energy) in 6 of them, by at most 0.8 eV. The larger ones among them had had about 50 to 65 starts on PET-MAD, where later ones have 112."], "adsorption_energy_eV": {"reaction": "SiI3N(C(CH3)(NCH3))(CH3)(g) → SiI3N(C(CH3)(NCH3))(CH3)*", "rev-vdW-DF2": -0.67, "r²SCAN+rVV10": -0.74, "optB88-vdW": -0.85, "RPBE": 1.06, "range": "1.91 eV, 230% of their mean size (0.18 eV without RPBE)", "signs": "differ, but only by RPBE's"}, "formation_energy_eV": {"reaction": "4 CH4(g) + 2 NH3(g) + SiH4(g) + 3 HI(g) → SiI3N(C(CH3)(NCH3))(CH3)* + 10 H2(g)", "rev-vdW-DF2": 1.16, "r²SCAN+rVV10": 1.6, "optB88-vdW": 0.85, "RPBE": 4.36, "range": "3.51 eV, 176% of their mean size (0.75 eV without RPBE)", "signs": "agree"}, "desorption": {"about": "Whole, by detailed balance with an ideal gas, assuming that every collision sticks with no barrier, on 15 sites a nm². It may react sooner. The adsorbate's atoms vibrate harmonically on a rigid slab, with imaginary modes and those under 50 cm⁻¹ raised to that, which understates the entropy of what is loosely bound.", "°C": [200, 300, 400], "rev-vdW-DF2_zero_point_change_on_adsorbing_eV": 0.03, "unbound_at_this_structure_or_too_weakly_bound_for_a_rate_in": ["rev-vdW-DF2", "r²SCAN+rVV10", "optB88-vdW", "RPBE"]}, "in_rev-vdW-DF2": {"bonded": "N to 1 Si", "bonds_to_the_slab_Å": {"N5–Si(s)": [1.94]}, "own_bonds_Å": {"C1–N5": 1.48, "N5–C6": 1.34, "C6–C7": 1.5, "C6–N11": 1.35, "N11–C12": 1.48, "N11–Si16": 1.81, "Si16–I17": 2.46, "Si16–I18": 2.48, "Si16–I19": 2.46}, "bader_charge_e": -0.19, "bader_charges_e": {"C1": 0.3, "N5": -1.32, "C6": 0.99, "C7": 0.01, "N11": -1.44, "C12": 0.27, "Si16": 1.86, "I17": -0.35, "I18": -0.43, "I19": -0.4}, "work_function_eV": {"clean": 4.74, "with_it": 3.87}, "largest_move_of_a_slab_atom_Å": 0.19, "wavenumbers_cm-1": "14 19 24 34 39 43 62 74 84 102 109 136 142 159 180 199 218 228 256 281 365 375 399 419 430 486 594 660 847 934 995 1031 1048 1083 1093 1119 1161 1342 1342 1356 1393 1403 1409 1417 1426 1438 1441 1474 2921 2926 2941 2990 2996 3008 3009 3043 3050", "poses_and_their_eV_above_it_on_the_structures_mesh": [["N to 1 Si", 0.0], ["N to 1 Si", 0.02], ["N to 1 Si", 0.07]], "structure_Å": "C1 0.00 0.00 2.62; H2 -0.78 -0.76 2.45; H3 -0.30 0.91 2.08; H4 0.08 0.24 3.69; N5 1.33 -0.41 2.11; C6 1.98 -1.28 2.89; C7 1.20 -2.29 3.68; H8 0.86 -1.84 4.63; H9 0.33 -2.63 3.12; H10 1.81 -3.16 3.95; N11 3.32 -1.19 3.05; C12 3.97 0.10 2.73; H13 4.63 0.38 3.57; H14 3.20 0.86 2.59; H15 4.58 0.02 1.82; Si16 4.39 -2.40 3.86; I17 4.03 -4.69 3.01; I18 4.00 -2.10 6.29; I19 6.73 -1.85 3.34; Si(s) 1.59 -0.21 0.19"}, "run_times": ["a search for a fragment's poses with the learned potential PET-MAD (163 atoms): 2,628 s on 16 vCPUs (Intel Xeon).", "relaxations with a learned potential, and not DFT (163 atoms): 62 s on one shared H100.", "rev-vdW-DF2 relaxation of a slab, 5 runs (144 to 163 atoms): 56 to 580 s each on 16 vCPUs (AMD EPYC).", "rev-vdW-DF2 single point on a slab, with a search for lower electronic states, 3 runs (144 to 163 atoms): 43 to 877 s each on 16 vCPUs (AMD EPYC, Intel Xeon).", "r²SCAN+rVV10 single point on a slab, with a search for lower electronic states, 2 runs (144 to 163 atoms): 229 to 278 s each on 16 vCPUs (AMD EPYC).", "optB88-vdW single point on a slab, with a search for lower electronic states, 2 runs (144 to 163 atoms): 49 to 169 s each on 16 vCPUs (AMD EPYC, Intel Xeon).", "RPBE single point on a slab, with a search for lower electronic states, 2 runs (144 to 163 atoms): 35 to 94 s each on 16 vCPUs (AMD EPYC, Intel Xeon).", "rev-vdW-DF2 force constants of an adsorbate by finite differences in the DFT code, 4 runs (163 atoms): 1,007 to 1,488 s each on 16 vCPUs (AMD EPYC, Intel Xeon)."]}